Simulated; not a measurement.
{"formula": "CoFeBr6", "space_group": "C2/m", "property": "band gap", "method": {"name": "HSE06, without phonons or spin–orbit coupling", "program": "dft", "known_error": "In our tests on 44 magnetic insulators of 3d metals, HSE06 missed the measured gap, mostly an edge of absorption, by 0.7 eV on average, and was usually too wide."}, "notes": ["Whether the gap is direct is judged in the zone of the magnetic cell, which is twice as large as the crystal's primitive cell and folds its bands.", "HSE06 can hold up moments and open a false gap in a compound that is really a metal, as many with one d electron or a mixed valence are.", "The remaining notes are on the crystal's structure and ground state.", "r²SCAN+U+rVV10 can choose the wrong magnetic order, or give one to a crystal that really has none."], "structure": {"cell": {"a": 6.475, "b": 11.154, "c": 6.185, "beta": 89.5}, "sites": [["Co", "2a", 0, 0, 0], ["Fe", "2c", 0, 0, 0.5], ["Br", "4i", 0.3106, 0, 0.2444], ["Br", "8j", 0.156, 0.1566, 0.75]], "relaxed_in": "r²SCAN+U+rVV10 (U = 2.3 eV on Co and 2.5 eV on Fe)", "starting_structure": "a calculated one from the Alexandria database"}, "values": {"band_gap_eV": 0.1, "gap_type": "indirect", "least_direct_gap_eV": 0.38, "sizes_of_the_largest_moments_within_atomic_spheres_μB": {"Fe": 4.05, "Co": 2.31, "Br": 0.12}}, "ground_state": {"method": "r²SCAN+U+rVV10", "program": "dft", "energy_above_hull_meV_per_atom": 133, "band_gap_eV": 0.45, "magnetic_order": "antiferromagnetic"}, "notes_on_the_results": {"notes": ["HSE06's result is from a start with the d or f orbitals filled another way.", "From the usual start a spin shrank or turned over, and the run ended 17 meV per atom higher, with no atom moved.", "The remaining notes are on the crystal's structure and ground state.", "The crystal's structure is within 0.1 Å of space group P-31m."]}, "run_times": {"this_property": ["HSE06 single point with band energies, 5 runs (16 atoms, 18 k-points, spin-polarised): from 76 s (bands at 15 k-points) to 2.0 min (bands at 9 k-points) on 16 vCPUs (Intel Xeon), summing to 8.4 min.", "PBEsol+U single point, 6 runs (16 atoms, 6 k-points, spin-polarised): 7 to 18 s each on 4 vCPUs, summing to 60 s.", "PBEsol+U search for the lowest filling of the orbitals (16 atoms, 6 k-points, spin-polarised, light settings): 25 s on 4 vCPUs (AMD EPYC).", "Together these used 2.3 vCPU-hours."]}}